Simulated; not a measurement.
{"formula": "Ag2GeTe2S", "space_group": "Cmc2_1", "property": "self-trapping of a carrier as a small polaron", "of": {"carrier": "hole"}, "method": {"name": "r²SCAN+rVV10 supercell at one k-point, searched from several distortions in PBEsol, with the carrier's self-interaction avoided by taking its energy from an orbital of the distorted, neutral cell and its forces from a run with a twentieth of it", "program": "VASP 6.6.1, with our DFT code for the permittivities", "known_error": "In 34 cases in oxides and halides, of which only three were free holes, it agreed with measurement on whether a carrier traps itself."}, "notes": ["A starting distortion around a single atom was calculated for Te, Ag and S, and for no other element.", "The values leave out spin–orbit coupling.", "The remaining notes are on the crystal's structure and ground state.", "r²SCAN+rVV10 puts Cu's and Ag's filled d levels too high, so such a compound's gap is typically 0.6 to 1.1 eV too narrow, and can close."], "structure": {"cell": {"a": 13.102, "b": 7.352, "c": 6.824}, "sites": [["Ag", "8b", 0.1386, 0.1679, 0], ["Ge", "4a", 0, 0.355, 0.4977], ["Te", "8b", 0.1633, 0.1932, 0.3988], ["S", "4a", 0, 0.3616, 0.8517]], "relaxed_in": "r²SCAN+rVV10", "starting_structure": "a calculated one from the Alexandria database"}, "values": {"trapping_energy_eV": 0.0}, "ground_state": {"method": "r²SCAN+rVV10", "program": "our DFT code", "energy_above_hull_meV_per_atom": 59, "magnetic_order": "none"}, "notes_on_the_results": {"notes": ["The supercell has 48 atoms, and its images lie 10.0 Å apart. In that cell, at one mean-value k-point, away from Γ, VASP relaxed five starting distortions with PBEsol, in which none bound the hole, and then the likeliest of them with r²SCAN+rVV10. In r²SCAN+rVV10, at that k-point, the undistorted cell's highest filled orbital is 54% on Te, 35% on Ag and 7% on S, counting only what lies within spheres about the atoms.", "No self-trapped hole was found. From the likeliest starting structure it spread too far to count as localised in both functionals, even when the forces that it exerts on the atoms were artificially increased. So the trapping energy is given as 0. A large polaron, wider than the cell, isn't ruled out."]}, "run_times": {"this_property": ["Our DFT code, r²SCAN single point, 2 runs (12 atoms): 17 s (36 k-points) and 28 s (120 k-points) on 4 vCPUs (AMD EPYC).", "Our DFT code, r²SCAN single point with band energies, 2 runs (12 atoms, 72 k-points): 29 s (bands at 22 k-points) and 3.0 min (bands at 86 k-points) on 4 vCPUs (AMD EPYC).", "Our DFT code, r²SCAN DFPT permittivity and Born charges with their ground state (12 atoms, 36 k-points): 4.6 min on 16 vCPUs (AMD EPYC).", "Our DFT code, r²SCAN DFPT Γ-point phonons with their ground state (12 atoms, 36 k-points): 36 min on 16 vCPUs (AMD EPYC)."]}}